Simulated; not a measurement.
{"formula": "Li2SeO4·H2O", "space_group": "P2_1", "property": "Seebeck coefficient against doping and temperature", "of": {"carriers": "electrons"}, "method": {"name": "Boltzmann equation at a constant relaxation time, on HSE06's bands with spin–orbit coupling, as our own script fitted them to its levels and r²SCAN's", "program": "The DFT code and BoltzTraP2 26.3.1", "known_error": "In our only tests with gaps over 1 eV in r²SCAN, on three oxides and TiCoSb, whose gaps reach 2.2 eV, it fell short of all 14 measured coefficients, typically by a third. Our checks add no k-points between the lines that a note describes, so a value can occasionally be off by several times what they show, above all where many bands cross near an edge, as in a supercell."}, "notes": ["Each mass is that of one parabolic band with as many electrons and the same conductivity or Seebeck coefficient.", "The values without an axis are for grains of all orientations side by side. In so low a symmetry the axes are the conductivity's principal ones, which are found anew at each doping and temperature.", "While one sign of carrier conducts, the coefficient depends on how the relaxation time changes with energy, and not on its length. The second set of values has scattering in proportion to the density of states, which in doped crystals missed measurements by more, nearly always falling short, and sometimes had the wrong sign.", "The highest power factor is sought among the dopings of 10¹⁷ to 10²¹ per cm³ that give the coefficient the carriers' own sign, and leave the Fermi level within 0.5 eV of the gap.", "Doping only moves the Fermi level in the static crystal's bands, which is crude at 10²¹ per cm³. Phonon drag and polarons are left out, and whether the crystal can be so doped or so heated isn't calculated.", "The remaining notes are on the crystal's structure and ground state.", "The gap in r²SCAN is typically 20 to 30% too narrow, by our tests."], "values": {"net_doping_per_cm3": [1e+18, 1e+19, 1e+20, 1e+21], "seebeck_coefficient_microvolt_per_K": {"300 K": [-441, -248, -89, -20], "600 K": [-532, -335, -153, -39], "900 K": [-585, -388, -199, -57]}, "seebeck_coefficient_with_scattering_by_density_of_states_microvolt_per_K": {"300 K": [-396, -205, -58, -4], "600 K": [-482, -286, -111, -9], "900 K": [-532, -336, -150, -17]}, "seebeck_coefficient_by_axis_microvolt_per_K": {"best conducting": {"300 K": [-441, -248, -89, -22], "600 K": [-532, -336, -154, -43], "900 K": [-586, -389, -200, -64]}, "second": {"300 K": [-441, -248, -89, -21], "600 K": [-532, -335, -154, -42], "900 K": [-585, -388, -199, -62]}, "third": {"300 K": [-441, -247, -88, -17], "600 K": [-531, -334, -153, -28], "900 K": [-583, -385, -196, -41]}}, "conductivity_over_relaxation_time_1e18_per_ohm_m_s": {"300 K": [0.041, 0.41, 4.0, 30], "600 K": [0.04, 0.4, 3.8, 30], "900 K": [0.038, 0.38, 3.7, 28]}, "conductivity_over_relaxation_time_by_axis_1e18_per_ohm_m_s": {"best conducting": {"300 K": [0.044, 0.44, 4.2, 33], "600 K": [0.042, 0.42, 4.1, 33], "900 K": [0.04, 0.4, 3.9, 32]}, "second": {"300 K": [0.042, 0.42, 4.0, 31], "600 K": [0.04, 0.4, 3.9, 31], "900 K": [0.039, 0.38, 3.7, 30]}, "third": {"300 K": [0.038, 0.38, 3.6, 27], "600 K": [0.036, 0.36, 3.5, 25], "900 K": [0.034, 0.34, 3.3, 23]}}, "fermi_level_above_the_conduction_band_bottom_eV": {"300 K": [-0.07, 0.0, 0.11, 0.47], "600 K": [-0.19, -0.07, 0.09, 0.46], "900 K": [-0.34, -0.15, 0.05, 0.45]}, "conductivity_mass_in_electron_masses": {"300 K": [0.68, 0.68, 0.71, 0.93], "600 K": [0.71, 0.71, 0.74, 0.96], "900 K": [0.75, 0.75, 0.77, 1.0]}, "seebeck_mass_in_electron_masses": {"300 K": [0.66, 0.67, 0.67, 0.67], "600 K": [0.67, 0.67, 0.68, 0.65], "900 K": [0.68, 0.68, 0.68, 0.64]}, "highest_power_factor_over_relaxation_time_1e10_W_per_m_K2_s": {"300 K": 3.3, "600 K": 9.1, "900 K": 16}, "doping_at_that_power_factor_per_cm3": {"300 K": 4e+19, "600 K": 1e+20, "900 K": 2e+20}, "seebeck_coefficient_at_that_power_factor_microvolt_per_K": {"300 K": -136, "600 K": -135, "900 K": -146}, "gap_of_these_bands_eV": 6.44}, "structure": {"cell": {"a": 5.588, "b": 4.98, "c": 8.411, "beta": 107.28}, "sites": [["Li", "2a", 0.0607, 0, 0.3975], ["Li", "2a", 0.1843, 0.5114, 0.003], ["H", "2a", 0.4574, 0.8762, 0.3215], ["H", "2a", 0.5086, 0.115, 0.4509], ["Se", "2a", 0.2175, 0.012, 0.7924], ["O", "2a", 0.0542, 0.1336, 0.6107], ["O", "2a", 0.109, 0.1399, 0.9379], ["O", "2a", 0.1795, 0.6835, 0.7894], ["O", "2a", 0.4085, 0.9549, 0.4133], ["O", "2a", 0.4884, 0.5957, 0.1738]], "relaxed_in": "r²SCAN", "starting_structure": "a measured one from the Crystallography Open Database"}, "ground_state": {"method": "r²SCAN", "program": "dft", "energy_above_hull_meV_per_atom": 2, "magnetic_order": "none"}, "notes_on_the_results": {"notes": ["The bands are r²SCAN's, corrected by a fit to HSE06's own levels at 40 k-points. Near the edges the fit misses a point that is left out of it by about 1 meV, on average.", "The bands have a gap of 6.44 eV, against a gap of 5.11 eV in r²SCAN with spin–orbit coupling.", "Within 0.3 eV of their bottom, the conduction bands have minima at Γ (one valley).", "The sums count the calculated bands' states within 1.2 eV of the band edges, with BoltzTraP2's limit on the Fermi function's argument (fd._FD_XMAX) set to 60. For the second set, our script finds the mean squared velocity at each energy in bins of 0.005 meV, on up to eight randomly shifted k-meshes.", "BoltzTraP2 interpolated the bands from 399 k-points that symmetry leaves distinct, and misses further points near the edges by about 1 meV. The crystal's lattice planes lie up to 8.0 Å apart, so each k-point near a band edge was put on a line of 16 across the zone, at right angles to those planes. As a check, the sums were repeated with lines of half as many, and with a Fourier series that is smoother from one line to the next, each time with other random shifts. That changes the given tables of Seebeck coefficients and conductivities by 1% or less, with a coefficient's size taken as at least 86 μV/K and at most 500."]}, "run_times": {"this_property": ["r²SCAN+SOC single point with band energies, 4 runs (20 atoms, 48 k-points): from 12 s (bands at 8 k-points) to 42 s (bands at 63 k-points) on 16 vCPUs, summing to 1.8 min.", "Gaussian-process model of a hybrid's correction to the bands, 3 runs: 1 to 2 s each on 4 vCPUs (AMD EPYC), summing to 5 s.", "HSE06+SOC single point with band energies, 2 runs (20 atoms, 18 k-points, light settings): 3.6 min (bands at 14 k-points) and 4.9 min (bands at 18 k-points) on 16 vCPUs (Intel Xeon).", "r²SCAN+SOC single point with band energies, 3 runs (20 atoms, 48 k-points): from 66 s to 2.2 min (both of those: bands at 100 k-points) on 16 vCPUs (Intel Xeon), summing to 5.2 min.", "BoltzTraP2, band interpolation and Boltzmann transport, 3 runs (20 atoms, 28 bands): from 29 s to 53 s (both of those: 399 irreducible k-points) on 4 vCPUs (AMD EPYC), summing to 2.0 min.", "BoltzTraP2, band interpolation and search for valleys (20 atoms, 28 bands, 104 irreducible k-points): 3 s on 4 vCPUs (AMD EPYC).", "Together these used 4.3 vCPU-hours."]}}